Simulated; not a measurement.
{"material": "amorphous SiO₂/largely crystalline HfO₂ with an oxide layer of 50% Eu and 50% Rb", "family": "dipole layers between amorphous silica and largely crystalline hafnia", "design": {"dopant": "Eu", "codopant": "Rb", "share": 50}, "added_cations_1e14_per_cm2": {"Eu": 3.63, "Rb": 3.63}, "method": "Learned potentials made this structure. NEP89 quenched the two films, and PET-MAD relaxed them, and then, with every mass set to 25 u, melted the middle of the stack at 5000 K, held it at 3200 K for 4.5 ps, cooled it to 1400 K in 9 ps and then to 100 K, and relaxed it. r²SCAN in VASP at 420 eV (PAW, Γ point, dipole correction) then relaxed it for up to 12 steps, towards 0.12 eV/Å. Atoms tagged 0 stayed where the potentials put them, and those tagged 2 moved as one body. A threshold shift is the vacuum step of a blank, which is the same stack with a layer of HfO₂, less this stack's. The learned potential is poor for open 4f shells, so it melted Y in place of Eu, and only the DFT relaxation tells the two apart. There Eu is trivalent, with its 4f electrons held in the core, so their levels are left out of the gap. Our DFT code has no PAW file of Eu, Gd or Yb with 4f in the core, so VASP calculated these cells. The undoped ones are our DFT code's.", "check_against_measurements": "This method missed its check: for six elements, differences between mean shifts were 0.32 V off, where 0.25 was allowed and predicting no change gives 0.44. That supports a large change's direction, and not its size. The other quantities are unchecked. No measured shift was compared for Eu. No measured shift was compared for Rb.", "limits": "There is no silicon channel, gate metal or fixed charge, and the layer was put at the interface by hand. The potentials have no explicit long-range electrostatics. PET-MAD's energies favour large dipoles more than r²SCAN's do, so it probably exaggerates differences between layers. The slab's free faces can set its gap. The melt's height is fixed by an assumed volume for each oxide, which the added thickness mostly repeats.", "note": "This is one small glass. Its step scatters from glass to glass by 0.6 to 1.2 V, depending on the layer, so only the mean of many is a prediction. A state's shares are of its weight inside VASP's PAW spheres, and another division would give other shares.", "zero_of_the_shifts": "The blank only adds HfO₂ to HfO₂, which should shift nothing, yet its vacuum step lies 0.26 ± 0.05 V from that of the stack with no layer, for an unknown cause. So the zero of these shifts is unsure by about that much, and those from the blank were mostly more negative than the measured ones.", "threshold_shift_of_all_cells_V": {"mean": -1.35, "standard_error": 0.097, "cells": 124, "mean_from_the_stack_with_no_layer": -1.085}, "r2SCAN": {"vacuum_step_hafnia_less_silica_eV": 0.386, "slab_gap_eV": 3.642, "highest_filled_state_shares": {"O": 0.89, "Si": 0.0, "Hf": 0.07, "Eu": 0.04, "Rb": 0.0}, "lowest_empty_state_shares": {"O": 0.47, "Si": 0.26, "Hf": 0.01, "Eu": 0.21, "Rb": 0.04}, "threshold_shift_V": -2.026, "largest_force_left_eV_per_angstrom": 0.223, "dopants": {"Eu": {"effective_coordination_number": 5.38, "oxygen_bond_angstrom": 2.304, "share_of_its_oxygens_on_Si": 0.38, "share_of_its_oxygens_on_Hf": 0.67}, "Rb": {"effective_coordination_number": 5.95, "oxygen_bond_angstrom": 2.992, "share_of_its_oxygens_on_Si": 0.45, "share_of_its_oxygens_on_Hf": 0.64}}, "Si_O_Si_bridges": 44, "oxygens_on_one_Si": 8, "O_O_bonds": 0}, "HSE06_on_that_structure": {"slab_gap_eV": 4.587}, "structure_from_the_learned_potentials": {"cell_angstrom": [10.5, 10.5, 29.0], "elements": "O O Si O Si O Si O O O O Si O Si O O Si O O O O O O Si O O O O Si O O O Si Si Si O O Si O O Si O Si O O Si Si O O Si O Si Si O Si Si O O O O O O O O O O O Si O O Si Si O O Hf Hf O O O Hf Hf O O O O Hf Hf O Hf O Hf Hf O O O O O O O Hf Hf O O O O O O O O O Hf Hf O O O Hf Hf O O Hf O Hf O O O O Hf O Hf Hf O Hf Hf O O O O O Hf O Hf O O O Eu Rb O Rb Rb O Rb Eu Eu O O O Eu O O O", "tags": "0000110011101101010100000011000010000101101100111010111101000110010010101112212211121221222121112122111121111221121212222122211122211222121212211111111111111111", "positions_angstrom": [[2.664, 7.051, 7.288], [5.564, 3.476, 7.759], [6.219, 0.589, 6.789], [2.446, 10.055, 8.699], [5.685, 2.623, 10.94], [5.426, 1.173, 10.114], [6.163, 3.412, 6.258], [1.375, 8.033, 5.255], [8.723, 8.978, 11.941], [6.797, 6.564, 9.86], [0.328, 7.642, 11.787], [8.824, 4.387, 7.076], [4.969, 6.217, 11.846], [8.837, 3.605, 13.455], [7.292, 1.156, 7.901], [0.702, 5.269, 10.816], [5.41, 6.345, 5.765], [4.228, 7.211, 9.58], [6.736, 7.254, 5.456], [0.182, 9.687, 10.087], [0.376, 8.959, 7.506], [8.032, 5.595, 7.756], [9.531, 3.603, 8.317], [0.558, 3.048, 8.339], [3.46, 4.846, 8.337], [6.916, 9.828, 6.054], [7.975, 4.882, 13.406], [7.221, 2.678, 10.3], [0.179, 8.973, 5.908], [4.008, 6.889, 5.071], [3.392, 2.081, 8.359], [5.607, 4.732, 5.441], [0.75, 3.715, 11.316], [7.649, 8.38, 6.246], [3.836, 6.4, 8.214], [9.908, 4.815, 5.936], [5.872, 1.86, 5.792], [10.317, 9.189, 11.628], [5.21, 6.528, 7.364], [1.411, 7.544, 9.473], [7.494, 0.613, 14.312], [7.77, 8.082, 7.857], [5.494, 7.125, 10.65], [9.389, 6.846, 9.648], [9.162, 8.438, 5.609], [3.307, 0.58, 7.737], [7.997, 6.794, 8.817], [5.294, 2.784, 12.462], [2.029, 3.443, 12.241], [0.934, 4.253, 5.83], [3.739, 5.339, 14.633], [4.21, 3.451, 8.623], [7.0, 1.226, 9.519], [6.808, 10.405, 12.962], [1.128, 9.064, 8.912], [7.272, 9.617, 11.61], [0.987, 2.714, 5.209], [4.604, 3.623, 10.2], [1.383, 4.032, 7.36], [1.86, 5.415, 5.197], [4.829, 0.07, 7.485], [0.965, 2.888, 9.896], [7.686, 0.002, 10.297], [2.594, 0.757, 6.282], [7.766, 3.491, 6.277], [8.13, 2.05, 13.646], [0.278, 0.039, 5.401], [2.464, 6.873, 5.668], [6.042, 8.588, 11.254], [0.528, 1.597, 7.59], [0.314, 6.769, 10.418], [1.073, 1.298, 6.06], [0.635, 1.199, 15.752], [4.458, 9.451, 17.866], [9.78, 5.159, 19.554], [2.534, 8.735, 23.508], [1.064, 8.738, 22.115], [10.267, 0.02, 20.299], [9.035, 8.746, 21.908], [2.536, 1.733, 23.508], [8.557, 8.364, 19.669], [4.964, 6.83, 20.218], [6.661, 4.745, 16.897], [1.388, 10.486, 23.929], [1.837, 3.749, 16.344], [2.535, 5.231, 23.506], [10.452, 3.484, 22.393], [9.731, 4.626, 17.664], [7.789, 5.236, 23.492], [3.833, 6.984, 23.878], [5.198, 6.985, 22.403], [10.473, 3.06, 16.62], [3.832, 10.484, 23.883], [4.557, 3.654, 20.186], [2.726, 7.623, 19.476], [1.52, 6.86, 16.623], [9.035, 1.735, 21.91], [7.714, 3.104, 19.262], [1.067, 5.234, 22.11], [5.196, 10.485, 22.405], [2.819, 5.39, 16.355], [4.088, 5.547, 17.914], [5.405, 0.097, 20.352], [2.984, 10.395, 20.115], [3.781, 8.739, 21.922], [6.584, 8.578, 19.186], [10.327, 7.144, 20.182], [2.653, 2.023, 18.632], [5.514, 1.656, 17.978], [6.31, 8.736, 22.109], [5.199, 3.484, 22.402], [7.005, 2.935, 17.444], [10.208, 3.35, 20.325], [6.313, 1.733, 22.116], [9.99, 3.523, 14.64], [10.454, 6.986, 22.391], [1.441, 0.545, 19.175], [9.086, 6.988, 23.861], [6.642, 10.483, 23.927], [7.788, 8.737, 23.494], [9.038, 5.237, 21.908], [3.369, 5.502, 19.802], [1.388, 3.485, 23.929], [9.084, 10.488, 23.871], [3.784, 1.732, 21.922], [6.484, 0.542, 15.569], [6.328, 9.874, 17.477], [8.073, 6.399, 19.358], [7.79, 1.734, 23.498], [10.45, 10.488, 22.395], [3.833, 3.481, 23.878], [4.374, 8.864, 19.789], [8.989, 1.691, 19.783], [6.313, 5.236, 22.108], [6.643, 3.489, 23.924], [1.391, 6.983, 23.924], [10.379, 1.687, 18.274], [9.083, 3.487, 23.864], [1.067, 7.61, 18.403], [3.784, 5.231, 21.922], [4.3, 1.724, 19.658], [1.066, 1.736, 22.113], [6.644, 6.987, 23.922], [8.562, 2.143, 16.542], [9.688, 10.418, 16.897], [6.252, 6.9, 14.186], [9.578, 8.326, 17.963], [3.119, 0.376, 11.422], [9.33, 6.447, 15.499], [1.417, 5.44, 19.149], [3.45, 1.241, 16.032], [6.25, 6.498, 18.11], [3.923, 4.512, 12.669], [6.74, 8.166, 16.616], [9.889, 3.215, 12.128], [8.896, 10.36, 14.722], [10.388, 1.29, 13.818], [1.257, 9.636, 17.84], [0.596, 10.2, 12.581], [8.103, 0.107, 18.575]]}, "structure_after_r2SCAN": {"cell_angstrom": [10.5, 10.5, 29.0], "elements": "O O Si O Si O Si O O O O Si O Si O O Si O O O O O O Si O O O O Si O O O Si Si Si O O Si O O Si O Si O O Si Si O O Si O Si Si O Si Si O O O O O O O O O O O Si O O Si Si O O Hf Hf O O O Hf Hf O O O O Hf Hf O Hf O Hf Hf O O O O O O O Hf Hf O O O O O O O O O Hf Hf O O O Hf Hf O O Hf O Hf O O O O Hf O Hf Hf O Hf Hf O O O O O Hf O Hf O O O Eu Rb O Rb Rb O Rb Eu Eu O O O Eu O O O", "tags": "0000110011101101010100000011000010000101101100111010111101000110010010101112212211121221222121112122111121111221121212222122211122211222121212211111111111111111", "positions_angstrom": [[2.664, 7.051, 7.288], [5.564, 3.476, 7.759], [6.219, 0.589, 6.789], [2.446, 10.055, 8.699], [5.648, 2.53, 10.953], [5.425, 1.076, 10.112], [6.163, 3.412, 6.258], [1.375, 8.033, 5.255], [8.794, 8.955, 11.918], [6.867, 6.575, 9.874], [0.366, 7.588, 11.751], [8.824, 4.387, 7.076], [4.994, 6.223, 11.825], [8.89, 3.786, 13.239], [7.292, 1.156, 7.901], [0.933, 5.3, 10.684], [5.41, 6.345, 5.765], [4.279, 7.222, 9.566], [6.736, 7.254, 5.456], [0.136, 9.66, 10.056], [0.376, 8.959, 7.506], [8.032, 5.595, 7.756], [9.531, 3.603, 8.317], [0.558, 3.048, 8.339], [3.46, 4.846, 8.337], [6.916, 9.828, 6.054], [7.993, 5.036, 13.106], [7.192, 2.612, 10.318], [0.179, 8.973, 5.908], [4.008, 6.889, 5.071], [3.392, 2.081, 8.359], [5.607, 4.732, 5.441], [0.834, 3.77, 11.222], [7.649, 8.38, 6.246], [3.836, 6.4, 8.214], [9.908, 4.815, 5.936], [5.872, 1.86, 5.792], [10.387, 9.153, 11.618], [5.21, 6.528, 7.364], [1.492, 7.6, 9.459], [7.75, 0.784, 14.093], [7.77, 8.082, 7.857], [5.55, 7.116, 10.643], [9.48, 6.814, 9.572], [9.162, 8.438, 5.609], [3.307, 0.58, 7.737], [8.044, 6.796, 8.813], [5.27, 2.685, 12.478], [1.974, 3.376, 12.275], [0.934, 4.253, 5.83], [4.045, 5.52, 14.609], [4.21, 3.451, 8.623], [7.004, 1.178, 9.52], [6.946, 10.522, 12.824], [1.127, 9.096, 8.904], [7.359, 9.607, 11.556], [0.987, 2.714, 5.209], [4.617, 3.568, 10.195], [1.383, 4.032, 7.36], [1.86, 5.415, 5.197], [4.829, 0.07, 7.485], [1.047, 2.89, 9.852], [7.743, -0.07, 10.199], [2.594, 0.757, 6.282], [7.766, 3.491, 6.277], [8.245, 2.235, 13.419], [0.278, 0.039, 5.401], [2.464, 6.873, 5.668], [6.092, 8.592, 11.248], [0.528, 1.597, 7.59], [0.402, 6.767, 10.353], [1.073, 1.298, 6.06], [1.009, 1.492, 15.315], [5.028, 9.572, 17.532], [10.394, 5.46, 19.201], [3.164, 9.036, 23.152], [1.693, 9.039, 21.758], [10.905, 0.354, 19.955], [9.664, 9.047, 21.551], [3.166, 2.034, 23.151], [9.136, 8.659, 19.381], [5.536, 7.116, 19.886], [7.202, 5.011, 16.545], [2.018, 10.787, 23.572], [2.156, 3.93, 15.981], [3.165, 5.532, 23.149], [11.081, 3.785, 22.036], [10.209, 4.889, 17.337], [8.418, 5.538, 23.136], [4.463, 7.285, 23.521], [5.828, 7.286, 22.046], [10.805, 3.307, 16.241], [4.462, 10.785, 23.526], [5.181, 3.943, 19.859], [3.282, 7.88, 19.198], [2.002, 7.177, 16.306], [9.664, 2.037, 21.554], [8.245, 3.347, 18.975], [1.696, 5.535, 21.753], [5.826, 10.786, 22.048], [3.116, 5.555, 16.33], [4.634, 5.755, 17.649], [5.95, 0.375, 19.993], [3.532, 10.694, 19.721], [4.41, 9.04, 21.566], [7.168, 8.861, 18.944], [10.972, 7.426, 19.845], [3.222, 2.378, 18.318], [6.029, 1.884, 17.695], [6.94, 9.038, 21.752], [5.829, 3.785, 22.045], [7.46, 3.218, 17.196], [10.813, 3.656, 19.963], [6.942, 2.034, 21.759], [10.106, 3.807, 14.356], [11.083, 7.287, 22.034], [2.004, 0.891, 18.788], [9.715, 7.29, 23.504], [7.272, 10.784, 23.57], [8.417, 9.038, 23.137], [9.668, 5.538, 21.551], [3.947, 5.812, 19.507], [2.018, 3.786, 23.572], [9.713, 10.789, 23.514], [4.414, 2.033, 21.565], [6.8, 0.723, 15.378], [6.866, 10.167, 17.27], [8.691, 6.694, 19.063], [8.42, 2.035, 23.141], [11.08, 10.789, 22.038], [4.462, 3.782, 23.521], [4.911, 9.137, 19.476], [9.575, 1.99, 19.451], [6.942, 5.538, 21.751], [7.273, 3.79, 23.567], [2.02, 7.284, 23.567], [10.909, 1.971, 17.89], [9.713, 3.788, 23.507], [1.645, 7.971, 18.076], [4.414, 5.532, 21.565], [4.836, 2.024, 19.375], [1.696, 2.038, 21.756], [7.274, 7.288, 23.565], [8.93, 2.306, 16.305], [10.153, 10.618, 16.539], [6.418, 6.926, 14.185], [10.178, 8.591, 17.688], [3.581, -0.509, 11.622], [9.712, 6.75, 15.175], [2.033, 5.715, 18.634], [3.905, 1.402, 15.718], [6.822, 6.791, 17.822], [3.951, 4.51, 12.73], [7.427, 8.522, 16.363], [9.88, 3.401, 11.866], [9.199, 10.589, 14.383], [10.705, 1.544, 13.39], [1.839, 9.962, 17.466], [0.804, 10.11, 12.496], [8.695, 0.331, 18.371]]}, "run_times": ["melt and quench of 2 cells with the learned potential PET-MAD, 64 runs (160 atoms): 1,997 to 6,272 s each on 4 vCPUs (AMD EPYC, Intel Xeon).", "r²SCAN relaxation in VASP, 124 runs (160 atoms): 859 to 5,820 s each on 16 vCPUs (AMD EPYC, Intel Xeon).", "HSE06 single point in VASP, 4 runs (160 atoms): 1,174 to 1,704 s each on 16 vCPUs (AMD EPYC).", "r²SCAN relaxation in VASP, with no result as it passed its time limit: 24,004 s on 16 vCPUs (AMD EPYC)."]}